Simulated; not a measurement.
{"reaction": "SiMe3(OiPr) → SiMe3(OH) + propene", "what": "Loss of an alkene from OiPr in isopropoxytrimethylsilane, in the gas", "ligands": {"Me": "methyl", "OiPr": "isopropoxo", "OH": "hydroxo"}, "about": "Each species is calculated as one uncharged molecule in vacuum, in its lowest form found, whatever its form in a real solid, liquid or vapour. Molecules are chosen to fill series, and some have never been made.", "series": ["Loss of an alkene from OiPr in MMe3(OiPr), in the gas", "Loss of an alkene from X in SiMe3X, in the gas", "Loss of an alkene from OiPr in Si(OiPr)Z3, in the gas"], "method": {"program": "The DFT code, in Gaussian basis sets, with all electrons and scalar relativity (X2C).", "structures": "Shapes, conformers and spins were searched with the learned potential OrbMol-v2. The lowest few of each spin were then relaxed in PBE0-D3(BJ), which also gave the harmonic vibrations. That used x2c-TZVPPall on C and H, and the energies' basis on other atoms.", "energies": "Single points on those structures, each with a search for lower electronic states, in x2c-TZVPPall (quadruple zeta from K on) with added diffuse functions, and with no counterpoise correction. Open shells are unrestricted, and so is a singlet where that lowers it. Each species has the spin that is lowest in ωB97M-V, which is the main method. ωB97M(2) is a double hybrid.", "CCSD(T)": "On restricted Hartree–Fock orbitals, in x2c-TZVPPall, plus MP2's change on going to x2c-QZVPPall with added diffuse functions. Hf to Hg instead have cc-pwCVTZ-PP and cc-pwCVQZ-PP, with core potentials. The valence is correlated, with any shells just under it, and the rest is frozen. It isn't extrapolated to a complete basis.", "thermal_terms": "An ideal gas at 1 bar, of rigid rotors with PBE0-D3(BJ)'s unscaled harmonic vibrations. The entropy of modes under about 100 cm⁻¹ is damped by Grimme's formula. Only one conformer counts, so entropies and free energies of floppy molecules are rough. All the methods share these terms, and the spin–orbit shift.", "charges_and_bond_orders": "Intrinsic charges and spin populations come from the DFT code's own form of intrinsic atomic orbitals, and bond orders are Wiberg–Mayer indices in similar orbitals.", "spin_orbit_coupling": "Only degenerate radicals' first-order lowering is counted, from their PBE0 orbitals, or for a free atom from the DFT code's built-in PBE atom."}, "check_against_measurements": "This kind of step is unchecked, as the check had no such case. On 16 measured enthalpies of reductive elimination (of H2, CH4, SiH4 or a halogen, mostly from groups 13 and 14), ωB97M-V is off by a mean of 11 kJ/mol (3.7%), and passes the marks that were set beforehand.", "check_of_the_search": "Of 139 random reactions that were searched again, with 2.5 times the effort and other random starts, 0 of 263 species and 2 of 32 saddles came out over 4 kJ/mol lower. The largest fall in a barrier was 41 kJ/mol (13%). The reaction enthalpies moved by a mean of 0.1 kJ/mol (0.04%). That leaves out 1 whose repeat hadn't ended.", "products_less_reactants": {"enthalpy_at_298_K_kJ_per_mol": {"ωB97M-V": 62.6, "PBE0-D3(BJ)": 70.1, "r²SCAN-D4": 65.1, "ωB97M(2)": 63.9, "CCSD(T)": 59.2}, "agreement": "The 5 values agree on its sign. They span 11 kJ/mol, or 17% of ωB97M-V's.", "its_parts_kJ_per_mol": {"ωB97M-V electronic energy": 73.4, "spin–orbit shift": 0.0, "PBE0-D3(BJ) zero-point energy": -13.4, "heating to 298 K": 2.6}, "PBE0-D3(BJ)_entropy_at_298_K_J_per_mol_K": 182, "ωB97M-V_Gibbs_energy_at_1_bar_kJ_per_mol": {"298 K": 9, "500 K": -31, "700 K": -70}, "D3(BJ)_dispersion's_part_of_PBE0's_value_kJ_per_mol": 13.4}, "barrier": {"path": "One step, in the reactant's spin, in which a hydrogen moves from the alkyl group's second carbon to the ligand's donor atom, whose bond to that group breaks. No other mechanism was searched, and one may be faster.", "search": "It's the lowest found in 24 tries with the learned potential OrbMol-v2, refined in PBE0-D3(BJ). Only the potential's own saddle, which lies close by, was followed downhill to both sides.", "check_against_measurements": "This kind of step is unchecked, as the check had no such case. A check on 9 measured activation energies (of β-hydride elimination from alkyls of B, Al and Ga, and of the decay of SiH4, Si2H6 and GeH4) missed its marks, as only 5 gave a saddle in PBE0. With ωB97M-V added for such saddles, 9 of the same cases give one, and ωB97M-V is off by a mean of 10 kJ/mol (6.3%), and most on Si2H6, whose saddle lies under its products. Its changes between like molecules are 83% off, and too few are clear for a verdict.", "from_the_separate_reactants_to_the_saddle_without_tunnelling": {"enthalpy_at_298_K_kJ_per_mol": {"ωB97M-V": 258.3, "PBE0-D3(BJ)": 251.9, "r²SCAN-D4": 236.3, "ωB97M(2)": 259.9, "CCSD(T)": 263.0}, "agreement": "The 5 values agree on its sign. They span 27 kJ/mol, or 10% of ωB97M-V's.", "its_parts_kJ_per_mol": {"ωB97M-V electronic energy": 278.7, "spin–orbit shift": 0.0, "PBE0-D3(BJ) zero-point energy": -21.1, "heating to 298 K": 0.7}, "PBE0-D3(BJ)_entropy_at_298_K_J_per_mol_K": 11, "ωB97M-V_Gibbs_energy_at_1_bar_kJ_per_mol": {"298 K": 255, "500 K": 253, "700 K": 251}, "D3(BJ)_dispersion's_part_of_PBE0's_value_kJ_per_mol": 0.5}, "saddle_in_PBE0-D3(BJ)": {"imaginary_wavenumber_cm⁻¹": 1790, "breaking": [{"bond": "C–H", "length_Å": 1.317, "order": 0.45}, {"bond": "O–C", "length_Å": 2.018, "order": 0.37}], "forming": [{"bond": "O–H", "length_Å": 1.337, "order": 0.31}], "moving_hydrogen's_intrinsic_charge_e": 0.34, "centre's_intrinsic_charge_e": 1.38, "atoms_Å": "Si 0.000 0.000 0.000; C 0.333 -1.736 -0.614; H -0.560 -2.161 -1.078; H 1.139 -1.748 -1.353; H 0.624 -2.390 0.211; C -0.505 1.100 -1.433; H 0.274 1.141 -2.198; H -0.691 2.123 -1.097; H -1.419 0.730 -1.903; C 1.576 0.690 0.757; H 1.438 1.717 1.107; H 2.393 0.700 0.032; H 1.896 0.087 1.611; C -1.629 0.578 3.458; C -1.829 1.432 2.359; C -3.162 1.705 1.780; O -1.213 -0.023 1.104; H -0.759 0.738 4.082; H -2.504 0.157 3.939; H -1.269 -0.166 2.433; H -1.029 2.108 2.079; H -3.605 2.535 2.343; H -3.815 0.839 1.886; H -3.104 1.991 0.732"}}, "rates": {"method": "Transition-state theory for this one path, with no tunnelling or recrossing. It's capped where the step or its reverse would outrun the collisions of hard spheres 5 Å across. It's the forward rate alone, in the high-pressure limit, so a small molecule at a reactor's pressure can be far slower, and a surface far faster. The rates aren't checked against measurements, and an error of 10 kJ/mol changes one 8-fold at 300 °C. The methods share their entropies, whose error can be tenfold too, and isn't in the spread.", "200 °C": {"log10_of_the_rate_per_s": {"ωB97M-V": -15.0, "PBE0-D3(BJ)": -14.2, "r²SCAN-D4": -12.5, "ωB97M(2)": -15.1, "CCSD(T)": -15.5}, "spread_across_methods_in_powers_of_ten": 3.0, "in_ωB97M-V": {"set_by": "the saddle", "ΔH_kJ_per_mol": 259, "log10_of_the_prefactor_of_exp(−ΔH/RT)_per_s": 13.6}}, "300 °C": {"log10_of_the_rate_per_s": {"ωB97M-V": -9.9, "PBE0-D3(BJ)": -9.3, "r²SCAN-D4": -7.9, "ωB97M(2)": -10.0, "CCSD(T)": -10.3}, "spread_across_methods_in_powers_of_ten": 2.4, "in_ωB97M-V": {"set_by": "the saddle", "ΔH_kJ_per_mol": 259, "log10_of_the_prefactor_of_exp(−ΔH/RT)_per_s": 13.7}}, "400 °C": {"log10_of_the_rate_per_s": {"ωB97M-V": -6.3, "PBE0-D3(BJ)": -5.8, "r²SCAN-D4": -4.6, "ωB97M(2)": -6.5, "CCSD(T)": -6.7}, "spread_across_methods_in_powers_of_ten": 2.1, "in_ωB97M-V": {"set_by": "the saddle", "ΔH_kJ_per_mol": 260, "log10_of_the_prefactor_of_exp(−ΔH/RT)_per_s": 13.8}}}, "species": [{"species": "SiMe3(OiPr)", "name": "isopropoxytrimethylsilane", "formula": "C6H16OSi", "spin": "singlet", "starts_relaxed": {"by the learned potential": 32, "by DFT, until clearly higher": 2}, "in_PBE0-D3(BJ)": {"bonds_to_the_centre": [{"ligand": "Me", "count": 1, "distances_Å": {"Si–C": 1.861}, "bond_order": 0.88, "relaxed_force_constant_N_per_m": 298, "ligand's_intrinsic_charge_e": -0.3}, {"ligand": "Me", "count": 2, "distances_Å": {"Si–C": 1.871}, "bond_order": 0.85, "relaxed_force_constant_N_per_m": 284, "ligand's_intrinsic_charge_e": -0.32}, {"ligand": "OiPr", "count": 1, "distances_Å": {"Si–O": 1.653}, "bond_order": 0.77, "relaxed_force_constant_N_per_m": 441, "ligand's_intrinsic_charge_e": -0.46}], "angles_degrees": {"C–Si–C": [109, 111], "C–Si–O": [105, 110]}, "centre's_charge_e": {"intrinsic": 1.39, "Bader": 2.97}, "dipole_moment_D": 0.96, "highest_filled_level_eV": -7.51, "orbital_gap_eV": 7.26, "zero_point_energy_kJ_per_mol": 549.6, "entropy_at_298_K_J_per_mol_K": 453, "strongest_harmonic_infrared_bands_[cm⁻¹,km/mol]": [[855, 160], [911, 109], [1060, 219], [1161, 117], [1274, 130]], "atoms_Å": "Si 0.000 0.000 0.000; C 0.225 -1.702 -0.718; H -0.691 -2.039 -1.208; H 1.029 -1.712 -1.458; H 0.474 -2.422 0.063; C -0.456 1.234 -1.330; H 0.351 1.337 -2.060; H -0.646 2.226 -0.911; H -1.354 0.918 -1.864; C 1.556 0.573 0.866; H 1.416 1.548 1.341; H 2.383 0.670 0.159; H 1.856 -0.137 1.640; C -1.505 0.636 3.329; C -1.719 0.942 1.861; C -3.179 1.171 1.526; O -1.236 -0.144 1.088; H -0.446 0.483 3.538; H -1.868 1.454 3.955; H -2.042 -0.275 3.600; H -1.159 1.855 1.611; H -3.586 2.003 2.105; H -3.757 0.273 1.753; H -3.299 1.396 0.465"}}, {"species": "SiMe3(OH)", "name": "hydroxytrimethylsilane", "formula": "C3H10OSi", "spin": "singlet", "starts_relaxed": {"by the learned potential": 24, "by DFT, until clearly higher": 1}, "in_PBE0-D3(BJ)": {"bonds_to_the_centre": [{"ligand": "Me", "count": 3, "distances_Å": {"Si–C": 1.87}, "bond_order": 0.85, "relaxed_force_constant_N_per_m": 286, "ligand's_intrinsic_charge_e": -0.32}, {"ligand": "OH", "count": 1, "distances_Å": {"Si–O": 1.661}, "bond_order": 0.79, "relaxed_force_constant_N_per_m": 433, "ligand's_intrinsic_charge_e": -0.47}], "angles_degrees": {"C–Si–C": [109, 111], "C–Si–O": [105, 110]}, "centre's_charge_e": {"intrinsic": 1.41, "Bader": 2.97}, "dipole_moment_D": 1.3, "highest_filled_level_eV": -7.99, "orbital_gap_eV": 7.66, "zero_point_energy_kJ_per_mol": 326.9, "entropy_at_298_K_J_per_mol_K": 370, "strongest_harmonic_infrared_bands_[cm⁻¹,km/mol]": [[743, 62], [858, 114], [888, 249], [929, 90], [1275, 119]], "atoms_Å": "Si 0.000 0.000 0.000; C 1.639 -0.864 0.254; H 2.250 -0.335 0.989; H 1.491 -1.885 0.611; H 2.212 -0.913 -0.675; C -0.991 0.028 1.575; H -0.461 0.569 2.361; H -1.182 -0.986 1.931; H -1.954 0.517 1.418; C 0.304 1.733 -0.632; H -0.638 2.258 -0.802; H 0.889 2.314 0.086; H 0.858 1.723 -1.574; O -0.938 -0.849 -1.076; H -0.595 -0.974 -1.959"}}, {"species": "propene", "name": "propene", "formula": "C3H6", "smiles": "C=CC", "spin": "singlet"}], "run_times": ["search over shapes, conformers and spins, with the learned potential OrbMol-v2, 3 runs (9 to 24 atoms): 18 to 79 s each on 4 vCPUs (AMD EPYC).", "PBE0-D3(BJ) relaxations and vibrations, in the DFT code (24 atoms): 140 s on 8 vCPUs (AMD EPYC).", "single points in four functionals, with PBE0's charges and bond orders, in the DFT code, 2 runs (24 atoms): 117 to 128 s each on 8 vCPUs (AMD EPYC).", "PBE0-D3(BJ) relaxations and vibrations, in the DFT code, 2 runs (9 to 15 atoms): 12 to 35 s each on 4 vCPUs (AMD EPYC).", "single points in four functionals, with PBE0's charges and bond orders, in the DFT code, 2 runs (9 to 15 atoms): 27 to 58 s each on 4 vCPUs (AMD EPYC).", "CCSD(T) in a triple-zeta basis, and MP2 in a quadruple-zeta one, in the DFT code, 2 runs (24 atoms): 353 to 358 s each on 32 vCPUs (AMD EPYC).", "CCSD(T) in a triple-zeta basis, and MP2 in a quadruple-zeta one, in the DFT code (15 atoms): 36 s on 16 vCPUs (AMD EPYC).", "CCSD(T) in a triple-zeta basis, and MP2 in a quadruple-zeta one, in the DFT code (9 atoms): 7 s on 8 vCPUs (AMD EPYC).", "search for the saddle point, with the learned potential OrbMol-v2 (24 atoms): 479 s on 4 vCPUs (AMD EPYC).", "PBE0-D3(BJ) saddle search and vibrations, in the DFT code (24 atoms): 114 s on 8 vCPUs (AMD EPYC)."]}